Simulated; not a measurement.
{"stack_from_the_bottom_up": "Ru(0001) | RuAl(110)", "subject": "The electrical resistance and the adhesion of a clean, sharp join of two conductors, as at the floor of a via in a chip's wiring.", "series": ["Sharp joins of Ru and RuAl (what changes is their faces or their orientation, and with those the strains of the match)", "Sharp joins with Ru(0001) (what changes is the other conductor, and with it the match of the lattices)", "Sharp joins with RuAl(110) (what changes is the other conductor, and with it the match of the lattices)"], "method": {"structure": "Plane-wave PAW r²SCAN in our DFT code, at 0 K, with a smooth cutoff centred on 450 eV and no spin–orbit coupling. The slab has 100 atoms and 63 Å², with vacuum beyond it and a dipole correction. Its crystals share one plane lattice, at which each bulk was relaxed along the normal. Each lead's outer planes keep that bulk's spacing, and the upper ones move as one block. The rest was relaxed with 14 k-points in the plane and 0.2 eV of Gaussian smearing, without spin.", "search": "The learned potentials PET-MAD-XS and PET-MAD proposed forms, in 360 relaxations and short anneals. Those varied each crystal's translation and twin, and the number of each lead's atoms at its face (by whole formula units), which come from or go to its bulk. 2 of 2 independent searches ended within 0.01 J/m² of PET-MAD's lowest. r²SCAN relaxed 3 forms, and the lowest that kept both leads' crystals whole is given. The faces, their terminations and orientation, and the repeat were chosen, and not searched. The interfaces were kept sharp, so mixing and reaction weren't tried.", "resistance": "Landauer transmission at zero bias between two semi-infinite perfect crystals, from plane-wave PAW DFT in our DFT code, in r²SCAN, PBEsol and LAK (the meta-GGA of Lebeda, Aschebrock and Kümmel), all on one structure. The junction's potential comes from a slab of 200 atoms, with about 15 Å or more of each crystal, k-points that span 38 Å or more, a Gaussian smearing of 0.1 eV and no search for lower electronic states. Each crystal's potential comes from a bulk run of its own. The plane waves fade out smoothly around 450 eV in r²SCAN, 360 eV in PBEsol and 570 eV in LAK. The conductance per area, G, is averaged over the electrons' energies at 300 K, with the atoms at rest, and is summed over 74 inequivalent k-points in r²SCAN, on a fixed mesh of 18×8. With G₁ and G₂ the perfect crystals' ballistic conductances, the specific resistance is 1/G − (1/G₁ + 1/G₂)/2, a formula that takes the arriving electrons' directions to be randomised. 1 fΩ m² is 10⁻¹⁵ Ω m².", "adhesion": "The work of adhesion parts two materials. A bare lead is left with a perfect, pure face, for which any atoms come from or go to its bulk. Each half keeps the stack's plane lattice, and was shaken and relaxed by r²SCAN, with no search for reconstructions. The energies are single points with 28 k-points and 0.15 eV of smearing, extrapolated to none, each with a search for lower electronic states, which tries other magnetic orders in r²SCAN only. PBEsol and RPBE use r²SCAN's structures, scaled evenly to their own mean volume of the two leads."}, "checks_and_errors": {"resistance": "This method missed its lab check. On sharp joins of 27 pairs of elemental metals, the main method differed from the resistances measured in cold, mostly sputtered multilayers by a factor of 1.8 on average, with 16 too high, and several off by over threefold. A magnet counted by a quarter of the sum of its two spins' resistances. Without the 4 pairs that mix most in those samples the mean factor was 1.6. Where two pairs' measurements differ by over 75%, it ordered them rightly 83% of the time. Through a layer of h-BN it was many orders of magnitude under the one measurement, whose transferred sheet may not have been in clean contact. We found no usable measurement for a conducting liner, a residue or a compound's join. As a second code, SIESTA with TBtrans repeated 88 of our smaller junctions in PBEsol, on the same structures and by the same formula. Of those, 53 had a liner or residue, and 81 were drawn at random. It gave no result on 2 more. It hadn't finished 2 more. Our DFT code's whole resistance differed from SIESTA's by a median 1.9%, and by at most 17%.", "adhesion": "Works of adhesion missed our lab check, on 12 similar pairs, nearly all with Cu. Clean cells at 0 K differed from the measurements, most of which were made hot, by 99% of their size on average (10 too high).", "our_tests_of_these_stacks": "In 12 stacks, longer leads with refined k-points moved the resistance by under 4%, but by 9% through graphene. In eight, denser k-points moved the work by under 1%. Relaxing 4 Å more of each lead moved the work by up to 3%, and the resistance by up to 4% in six joins and by 5, 9 and 21% through three crystalline films. In 12 joins drawn at random, a search of twice the effort from another seed found a form over 0.01 J/m² lower once, by 0.02 J/m². Another orientation can change both values far more. ", "limits": "A real join is often rough, mixed or contaminated. A small repeat has no widely spaced misfit dislocations, and fixes the crystals' orientation and strain."}, "layers_in_r²SCAN": {"lower Ru": {"crystal": "hcp", "surface_cells": 10, "principal_strains_in_the_plane_percent": [2.2, -2.4], "strain_along_the_normal_percent": 0.1}, "upper RuAl": {"crystal": "CsCl type", "surface_cells": 5, "principal_strains_in_the_plane_percent": [2.5, -2.1], "strain_along_the_normal_percent": -0.2, "least_angle_between_its_closest_rows_and_those_of_the_crystal_below_deg": 0}, "atoms_added_to_the_lower_and_the_upper_lead's_perfect_face": [0, 0]}, "resistance": {"by_method": {"r²SCAN": {"specific_resistance_fOhm_m2": 1.15, "conductance_per_fOhm_m2": 0.5515, "perfect_crystal's_ballistic_conductance_per_fOhm_m2": {"lower Ru": 1.68, "upper RuAl": 1.35}, "percent_of_channels_reflected": {"lower Ru": 67.2, "upper RuAl": 59.3}, "percent_that_must_reflect_for_want_of_a_channel_at_the_same_wavevector_of_this_cell": {"lower Ru": 24.0, "upper RuAl": 6.0}, "change_in_the_resistance_on_every_other_k_point_percent": -0.6}, "PBEsol": {"specific_resistance_fOhm_m2": 1.1, "conductance_per_fOhm_m2": 0.5668, "perfect_crystal's_ballistic_conductance_per_fOhm_m2": {"lower Ru": 1.67, "upper RuAl": 1.36}, "percent_of_channels_reflected": {"lower Ru": 66.1, "upper RuAl": 58.4}, "percent_that_must_reflect_for_want_of_a_channel_at_the_same_wavevector_of_this_cell": {"lower Ru": 23.0, "upper RuAl": 6.0}, "change_in_the_resistance_on_every_other_k_point_percent": -1.0}, "LAK": {"specific_resistance_fOhm_m2": 1.2, "conductance_per_fOhm_m2": 0.5341, "perfect_crystal's_ballistic_conductance_per_fOhm_m2": {"lower Ru": 1.69, "upper RuAl": 1.34}, "percent_of_channels_reflected": {"lower Ru": 68.4, "upper RuAl": 60.2}, "percent_that_must_reflect_for_want_of_a_channel_at_the_same_wavevector_of_this_cell": {"lower Ru": 25.0, "upper RuAl": 6.0}, "change_in_the_resistance_on_every_other_k_point_percent": -0.1}}, "range_across_methods_as_percent_of_their_mean": 9.2, "what_it_adds_to_a_via_of_10_by_10_nm_in_r²SCAN_ohm": 11.5, "specific_resistance_if_the_join_scattered_every_electron_at_random_from_r²SCAN's_leads_fOhm_m2": 0.667}, "adhesion": {"lower Ru | upper RuAl": {"work_of_adhesion_J_m2": {"r²SCAN": 4.64, "PBEsol": 4.91, "RPBE": 3.9}, "work_functions_of_the_parted_faces_in_r²SCAN_eV": {"lower half": 4.98, "upper half": 4.78}}}, "with_copper_for_comparison": {"Cu(111) | Ru(0001)": {"specific_resistance_fOhm_m2": {"r²SCAN": 1.05, "PBEsol": 1.06, "LAK": 1.04}, "work_of_adhesion_J_m2": {"r²SCAN": 3.33, "PBEsol": 3.56, "RPBE": 2.57}}, "Cu(111) | RuAl(110)": {"specific_resistance_fOhm_m2": {"r²SCAN": 1.05, "PBEsol": 1.0, "LDA": 0.997}, "work_of_adhesion_J_m2": {"r²SCAN": 3.15, "PBEsol": 3.33, "RPBE": 2.43}, "notes": ["r²SCAN's resistance is with spin, and with moments of up to 0.3 μB at or near the join. Without spin the same structure has 1.02 fΩ m² (4% less). PBEsol and LDA lost those moments, which may be an artefact of r²SCAN, so the value without spin is the one to compare across methods."]}}, "bonds_and_charges_in_r²SCAN": {"lower Ru | upper RuAl": {"spacing_of_the_two_first_layers_A": 2.23, "their_ranges_of_heights_A": [0.17, 0.14], "pairs_of_the_two_materials": {"Ru-Al": {"shortest_A": 2.62, "within_3.19_A": {"per_nm2": 22.2, "mean_A": 2.77}}, "Ru-Ru": {"shortest_A": 2.55, "within_3.48_A": {"per_nm2": 28.5, "mean_A": 2.82}}}, "atoms_at_the_interface": {"lower Ru": {"Ru": {"atoms": 10, "mean_bader_charge_e": -0.21, "mean_hirshfeld_moment_muB": 0.0}}, "upper RuAl": {"Ru": {"atoms": 5, "mean_bader_charge_e": -1.53, "mean_hirshfeld_moment_muB": 0.01}, "Al": {"atoms": 5, "mean_bader_charge_e": 2.07, "mean_hirshfeld_moment_muB": 0.0}}}}, "the leads' deeper relaxed planes": {"lower Ru": {"Ru": {"atoms": 20, "mean_bader_charge_e": 0.01, "mean_hirshfeld_moment_muB": 0.0}}, "upper RuAl": {"Ru": {"atoms": 10, "mean_bader_charge_e": -2.19, "mean_hirshfeld_moment_muB": 0.01}, "Al": {"atoms": 10, "mean_bader_charge_e": 2.11, "mean_hirshfeld_moment_muB": 0.0}}}, "net_bader_charge_e_per_nm2": {"lower Ru": -3.1, "upper RuAl": 3.1}}, "notes": ["r²SCAN found moments of up to 0.4 μB in the stack and 0.4 μB in the upper half, counting the slab's far faces. The other methods' single points lost them, so those moments may be an artefact of r²SCAN."], "structure": {"about": "The relaxed slab. Its first 20 atoms and its next 20 are perfect crystal, which the lower and the upper lead continue.", "cell_A": [[5.2876, 0.0, 0.0], [-1.5372, 11.9439, 0.0], [0.0, 0.0, 33.0]], "atoms_A": [["Ru", 0.003, 0.008, 8.633], ["Ru", 3.926, 2.397, 8.633], ["Ru", 2.561, 4.786, 8.633], ["Ru", 1.196, 7.174, 8.633], ["Ru", -0.169, 9.563, 8.633], ["Ru", 2.647, 0.008, 8.633], ["Ru", 1.282, 2.397, 8.633], ["Ru", -0.083, 4.786, 8.633], ["Ru", 3.84, 7.174, 8.633], ["Ru", 2.475, 9.563, 8.633], ["Ru", -0.204, 11.14, 6.5], ["Ru", -0.032, 1.585, 6.5], ["Ru", 3.891, 3.973, 6.5], ["Ru", 2.526, 6.362, 6.5], ["Ru", 1.161, 8.751, 6.5], ["Ru", 2.44, 11.14, 6.5], ["Ru", 2.612, 1.585, 6.5], ["Ru", 1.247, 3.973, 6.5], ["Ru", -0.118, 6.362, 6.5], ["Ru", 3.804, 8.751, 6.5], ["Ru", 2.823, 3.922, 23.562], ["Ru", -0.657, 6.311, 23.562], ["Ru", 1.15, 8.7, 23.562], ["Ru", 2.958, 11.089, 23.562], ["Ru", 1.015, 1.534, 23.562], ["Al", 1.987, 6.311, 23.562], ["Al", 3.794, 8.7, 23.562], ["Al", 0.314, 11.089, 23.562], ["Al", 3.659, 1.534, 23.562], ["Al", 0.179, 3.922, 23.562], ["Ru", 1.083, 5.117, 25.667], ["Ru", 2.89, 7.505, 25.667], ["Ru", -0.59, 9.894, 25.667], ["Ru", 2.755, 0.339, 25.667], ["Ru", 4.563, 2.728, 25.667], ["Al", 0.247, 7.505, 25.667], ["Al", 2.054, 9.894, 25.667], ["Al", 0.111, 0.339, 25.667], ["Al", 1.919, 2.728, 25.667], ["Al", 3.727, 5.117, 25.667], ["Ru", -0.17, 11.193, 15.04], ["Ru", 0.01, 1.6, 14.932], ["Ru", 3.867, 3.955, 14.924], ["Ru", 2.409, 6.301, 15.041], ["Ru", 1.159, 8.715, 15.095], ["Ru", 2.491, 11.142, 15.034], ["Ru", 2.674, 1.607, 15.005], ["Ru", 1.178, 3.962, 14.98], ["Ru", -0.173, 6.297, 15.039], ["Ru", 3.763, 8.753, 15.033], ["Ru", -1.504, 11.918, 12.905], ["Ru", 3.94, 2.384, 12.857], ["Ru", 2.538, 4.781, 12.875], ["Ru", 1.169, 7.161, 12.945], ["Ru", -0.159, 9.564, 12.914], ["Ru", 2.674, 0.002, 12.897], ["Ru", 1.314, 2.366, 12.871], ["Ru", -0.106, 4.785, 12.888], ["Ru", 3.819, 7.176, 12.903], ["Ru", 2.474, 9.54, 12.952], ["Ru", -0.194, 11.13, 10.777], ["Ru", -0.02, 1.571, 10.747], ["Ru", 3.887, 3.968, 10.751], ["Ru", 2.517, 6.37, 10.784], ["Ru", 1.16, 8.741, 10.77], ["Ru", 2.449, 11.123, 10.757], ["Ru", 2.623, 1.567, 10.756], ["Ru", 1.244, 3.97, 10.763], ["Ru", -0.127, 6.362, 10.766], ["Ru", 3.804, 8.753, 10.789], ["Ru", 2.663, 0.276, 17.207], ["Ru", 4.51, 2.708, 17.168], ["Ru", 1.185, 5.186, 17.233], ["Ru", 2.953, 7.538, 17.209], ["Ru", -0.612, 9.872, 17.202], ["Al", 1.872, 2.723, 17.275], ["Al", 3.81, 5.152, 17.284], ["Al", 0.295, 7.529, 17.306], ["Al", 2.037, 9.878, 17.3], ["Al", 0.034, 0.308, 17.269], ["Ru", 0.996, 1.527, 19.328], ["Ru", 2.812, 3.929, 19.33], ["Ru", -0.634, 6.317, 19.354], ["Ru", 1.16, 8.703, 19.361], ["Ru", 2.946, 11.087, 19.346], ["Al", 0.169, 3.916, 19.346], ["Al", 2.021, 6.33, 19.402], ["Al", 3.804, 8.704, 19.407], ["Al", 0.293, 11.079, 19.399], ["Al", 3.636, 1.533, 19.357], ["Ru", 4.559, 2.728, 21.461], ["Ru", 1.083, 5.108, 21.468], ["Ru", 2.899, 7.505, 21.483], ["Ru", -0.589, 9.895, 21.482], ["Ru", 2.752, 0.345, 21.469], ["Al", 3.728, 5.116, 21.459], ["Al", 0.256, 7.505, 21.471], ["Al", 2.054, 9.896, 21.47], ["Al", 0.106, 0.338, 21.461], ["Al", 1.915, 2.726, 21.452]]}, "run_times": ["r²SCAN relaxation of a bulk crystal, in our DFT code (2 atoms): 7 s on 8 vCPUs (AMD EPYC).", "r²SCAN relaxation of a bulk crystal, in our DFT code (2 atoms): 8 s on 16 vCPUs (AMD EPYC).", "r²SCAN relaxation of the bulk crystals on their common plane lattice, in our DFT code (2 atoms): 55 s on 16 vCPUs (AMD EPYC).", "search for the stack's forms with the learned potentials PET-MAD-XS and PET-MAD, 2 runs (100 atoms): 469 to 503 s each on 16 vCPUs (AMD EPYC).", "r²SCAN relaxation of the stack, in our DFT code, 3 runs (100 atoms): 17 to 25 s each on one H200.", "r²SCAN single point, in our DFT code, 3 runs (50 to 100 atoms): 25 to 69 s each on one H200.", "r²SCAN relaxation of one of the parted halves, in our DFT code, 2 runs (50 atoms): 8 s each on one H200.", "PBEsol relaxation of a bulk crystal, in our DFT code (2 atoms): 10 s on 8 vCPUs (AMD EPYC).", "PBEsol relaxation of a bulk crystal, in our DFT code (2 atoms): 9 s on 16 vCPUs (AMD EPYC).", "PBEsol single point, in our DFT code, 3 runs (50 to 100 atoms): 15 to 20 s each on one H200.", "RPBE relaxation of a bulk crystal, in our DFT code (2 atoms): 7 s on 8 vCPUs (AMD EPYC).", "RPBE relaxation of a bulk crystal, in our DFT code (2 atoms): 11 s on 16 vCPUs (AMD EPYC).", "RPBE single point, in our DFT code, 3 runs (50 to 100 atoms): 15 to 19 s each on one H200.", "r²SCAN transmission in our DFT code (200 atoms): 79 s on one H200.", "PBEsol transmission in our DFT code (200 atoms): 73 s on one H200.", "LAK transmission in our DFT code (200 atoms): 105 s on one H200."]}